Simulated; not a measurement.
{"formula": "ZnZrN2", "space_group": "P3m1", "property": "lattice thermal conductivity", "of": {"temperature_K": 300}, "method": {"name": "the phonons' Boltzmann equation with three-phonon, four-phonon and isotope scattering, and wave-like tunnelling between branches, on forces from r²SCAN", "program": "The DFT code, phono3py 4.13 and FourPhonon 1.3, with our own scripts for the force constants", "known_error": "In our test of r²SCAN near 300 K on 44 crystals that are bonded in three dimensions, it lay typically 13% above single crystals' measured values and 50% above polycrystals', and one in ten was off by a factor of 2."}, "notes": ["The crystal is taken as perfectly ordered, and any mixing of its elements on one kind of site, as in a solid solution, would usually lower the conductivity, and greatly if their masses differ widely.", "The conductivity is a mean over directions, for the perfect lattice as it is at 0 K, whether or not that survives to this temperature.", "The force constants were fitted to the forces in 150 randomly displaced supercells, with Born charges found by perturbation theory with r²SCAN.", "The strongest bonds set the cubic forces' share, which says little of a loosely held atom.", "The carriers' medians are weighted by the heat that each mode carries, and that of the free path needn't be the product of the other two. These medians follow whichever modes still carry the heat, so more scattering can raise them.", "Branches are counted from the lowest at each wavevector.", "The phonons' mesh has 3,971 wavevectors, and a listed mode's share of the heat is that of all its equivalent wavevectors together. The modes nearest Γ also stand for the longer waves that the mesh misses, so their shares, and those of the lowest frequencies, depend on the mesh.", "Tunnelling between branches is in the conductivity, and is left out of the shares of the heat and of the medians.", "The grains' walls are taken to scatter every phonon. The values by axis within one grain have the bulk crystal's tunnelling.", "Wavevectors q are in the reciprocal axes of the conventional cell.", "The remaining notes are on the crystal's structure and ground state.", "The gap in r²SCAN is typically 20 to 30% too narrow, by our tests."], "values": {"conductivity_W_per_m_K": 8.0, "conductivity_by_axis_W_per_m_K": {"a": 8.3, "b": 8.3, "c": 7.5}, "isotopically_pure_conductivity_W_per_m_K": 8.2, "conductivity_in_100_nm_grains_W_per_m_K": 5.7, "conductivity_by_axis_within_one_100_nm_grain_W_per_m_K": {"a": 6.5, "b": 6.5, "c": 4.0}, "frequency_below_which_heat_is_carried_in_100_nm_grains_cm-1": {"50%": 134, "90%": 287}, "percent_of_heat_by_the_lowest_three_branches_in_100_nm_grains": 48, "lattice_thermal_diffusivity_mm2_per_s": 3.0, "isochoric_heat_capacity_MJ_per_m3_K": 2.64, "heat_carriers": {"median_free_path_nm": 21, "median_speed_km_per_s": 3.4, "median_lifetime_ps": 4.6, "percent_of_heat_capacity_that_carries_half_the_heat": 1.5}, "frequency_below_which_heat_is_carried_cm-1": {"50%": 95, "90%": 233}, "percent_of_heat_by_frequency_cm-1": {"0 to 50": 25, "50 to 100": 26, "100 to 150": 19, "150 to 200": 16, "200 to 250": 5, "250 to 300": 3, "300 to 350": 2, "over 350": 4}, "percent_of_heat_by_branch": {"1": 19, "2": 19, "3": 21, "4": 12, "5": 19, "6": 4, "7 to 12": 5}, "modes_that_carry_the_most_heat": [{"branch": 3, "at": "q = (0, 0, 1/11)", "equivalent_wavevectors": 2, "frequency_cm-1": 45, "speed_km_per_s": 7.7, "lifetime_ps": 66, "percent_of_heat": 4.0}, {"branch": 1, "at": "q = (1/19, 0, 0)", "equivalent_wavevectors": 6, "frequency_cm-1": 20, "speed_km_per_s": 3.2, "lifetime_ps": 98, "percent_of_heat": 3.1}, {"branch": 3, "at": "q = (0, 1/19, 1/11)", "equivalent_wavevectors": 6, "frequency_cm-1": 56, "speed_km_per_s": 6.2, "lifetime_ps": 27, "percent_of_heat": 2.7}, {"branch": 3, "at": "q = (1/19, 0, 0)", "equivalent_wavevectors": 6, "frequency_cm-1": 46, "speed_km_per_s": 7.1, "lifetime_ps": 14, "percent_of_heat": 2.2}, {"branch": 1, "at": "q = (0, 0, 1/11)", "equivalent_wavevectors": 2, "frequency_cm-1": 18, "speed_km_per_s": 3.0, "lifetime_ps": 200, "percent_of_heat": 1.9}, {"branch": 2, "at": "q = (0, 0, 1/11)", "equivalent_wavevectors": 2, "frequency_cm-1": 18, "speed_km_per_s": 3.0, "lifetime_ps": 200, "percent_of_heat": 1.9}, {"branch": 2, "at": "q = (1/19, 0, 1/11)", "equivalent_wavevectors": 6, "frequency_cm-1": 39, "speed_km_per_s": 4.5, "lifetime_ps": 32, "percent_of_heat": 1.7}, {"branch": 3, "at": "q = (1/19, 0, 2/11)", "equivalent_wavevectors": 6, "frequency_cm-1": 90, "speed_km_per_s": 6.5, "lifetime_ps": 19, "percent_of_heat": 1.6}], "heat_capacity_weighted_anharmonic_linewidth_percent_of_frequency": 3.4, "cubic_forces_at_classical_thermal_displacements_percent_of_harmonic": 15, "four_phonon_percent_of_heat_carrying_phonons_scattering": 9, "tunnelling_percent_of_conductivity": 3}, "structure": {"cell": {"a": 3.279, "c": 5.274}, "sites": [["Zn", "1a", 0, 0, 0], ["Zr", "1b", "1/3", "2/3", 0.4479], ["N", "1a", 0, 0, 0.6332], ["N", "1c", "2/3", "1/3", 0.1898]], "relaxed_in": "r²SCAN", "starting_structure": "a calculated one from the Materials Project"}, "ground_state": {"method": "r²SCAN", "program": "dft", "energy_above_hull_meV_per_atom": 0, "magnetic_order": "none"}, "notes_on_the_results": {"notes": ["The conductivity would be 11% higher without four-phonon scattering, and 2% lower in the relaxation-time approximation.", "Our own correction for the longest sound waves, which phono3py's mesh samples poorly, gives 10% of the conductivity.", "Tunnelling isn't calculated again for the mean values without four-phonon scattering, with one isotope of each element and in grains, but is held at 0.24 W/(m K).", "By the fitted force constants, the lowest optical mode at Γ is 100 cm⁻¹, moving the atoms mostly perpendicular to c, with 59% of its kinetic energy on Zn and 39% on Zr; and the lowest mode of the waves that double the cell, at A, is 58 cm⁻¹, moving the atoms mostly perpendicular to c, with 55% of its kinetic energy on Zr, 35% on Zn and 11% on N.", "A separate calculation of its harmonic spectrum, by frozen waves, found no imaginary mode at its own wavevectors."]}, "run_times": {"this_property": ["Drawing of randomly displaced supercells: 1 s on 4 vCPUs (Intel Xeon).", "r²SCAN single point, 154 runs: from 4 s (16 atoms, 2×2×2 k-mesh) to 37 s (32 atoms, 18 k-points) on 4 vCPUs (AMD EPYC), summing to 29 min.", "r²SCAN DFPT permittivity and Born charges with their ground state (4 atoms, 240 k-points, further k-points of its own for the field's response): 8 s on 4 vCPUs (AMD EPYC 9R45).", "phono3py and FourPhonon, phonon Boltzmann transport with three-phonon scattering and randomly sampled four-phonon processes, after a fit of force constants to given forces (4 atoms, 3,971 three-phonon q-points): 3.9 min on 16 vCPUs (AMD EPYC).", "Together these used 3.0 vCPU-hours."]}}